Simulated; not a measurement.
{"formula": "Y2NBr3", "space_group": "C2/m", "property": "relaxed structure and formation energy", "method": {"name": "r²SCAN+rVV10", "program": "dft", "known_error": "On layered crystals in our tests, it missed measured formation enthalpies by 0.08 eV per atom and volumes by 1.9% on average. Its competing phases and elements may have used any of our builds. Put on one zero, their energies agreed within 0.13 meV per atom in nine of ten, but about one magnetic run in fifty ended in another state."}, "notes": ["The hull is built from a list of measured and predicted phases of these elements, in the same method. Most of those were relaxed by a learned potential and then loosely by DFT, which in a few left the potential's cell as it was.", "In our tests the cohesive energies of 22 transition metals missed by 0.4 eV per atom on average, and a compound carries its elements' errors in proportion.", "A label such as Y1 counts that element's sites, in the structure's order.", "The formation energy is relative to hcp Y (ferromagnetic in r²SCAN+rVV10, unlike the real metal; the moments lower that metal by about 40 meV per Y atom), N₂ molecules and solid Br₂.", "The gap of a halide in r²SCAN+rVV10 is typically 25 to 35% too narrow, by our tests."], "caution": "Some of these results are doubtful; see the notes after them.", "values": {"formation_energy_eV_per_atom": -2.125, "energy_above_hull_meV_per_atom": 9, "cohesive_energy_eV_per_atom": 5.11, "band_gap_eV": 2.11, "gap_is_direct": false, "least_direct_gap_eV": 2.53, "density_g_per_cm3": 4.7, "volume_Å3_per_atom": 25.43, "magnetic_order": "none", "dimensions_of_bonding": 2, "is_polar": false, "nearest_neighbours_Å": {"Y–N": 2.23, "Y–Br": 2.88}, "neighbours": {"Y1": "2 N at 2.23 and 2.24 Å (84° apart), 5 Br (4 at 2.88 and 1 at 3.76 Å) and 7 Y at 3.34 to 3.85 Å", "Y2": "2 N at 2.31 Å (113° apart) and 5 Br (1 at 2.94, 2 at 2.96 and 2 at 3.00 Å)", "N": "4 Y (1 at 2.23, 1 at 2.24 and 2 at 2.31 Å)", "Br1": "3 Y (1 at 2.96 and 2 at 3.00 Å)", "Br2": "4 Y (2 at 2.88, 1 at 2.96 and 1 at 3.76 Å)", "Br3": "3 Y (2 at 2.88 and 1 at 2.94 Å)"}, "lowest_mixture_of_other_formulas": [{"formula": "YBr3", "space_group": "C2/m", "share_of_atoms": 0.667, "formation_energy_eV_per_atom": -2.13, "structure_is_from": "the Materials Project"}, {"formula": "YN", "space_group": "Fm-3m", "share_of_atoms": 0.333, "formation_energy_eV_per_atom": -2.035, "structure_is_from": "the Materials Project"}], "energy_above_that_mixture_meV_per_atom": -26}, "structure": {"cell": {"a": 16.875, "b": 3.85, "c": 10.997, "beta": 121.34}, "sites": [["Y", "4i", 0.0806, 0, 0.4554], ["Y", "4i", 0.3661, 0, 0.2137], ["N", "4i", 0.0738, 0, 0.6539], ["Br", "4i", 0.1629, 0, 0.015], ["Br", "4i", 0.2752, 0, 0.3829], ["Br", "4i", 0.4517, 0, 0.761]], "relaxed_in": "r²SCAN+rVV10", "before_relaxation": {"source": "a calculated one, made by putting other elements into a structure from the Materials Project or the Crystallography Open Database and relaxing it with the learned potential PET-OMat", "space_group": "C2/m", "cell": {"a": 19.03, "b": 3.876, "c": 11.786, "beta": 126.26}, "sites": [["Y", "4i", 0.0704, 0, 0.4597], ["Y", "4i", 0.3648, 0, 0.2158], ["N", "4i", 0.0744, 0, 0.6534], ["Br", "4i", 0.1728, 0, 0.0115], ["Br", "4i", 0.2911, 0, 0.3841], ["Br", "4i", 0.4685, 0, 0.7532]]}}, "notes_on_the_results": {"notes": ["DFT reaches this structure both by itself and after a learned potential has taken the relaxation's first steps. No distortion of lower symmetry was looked for, except any that an order of spins or orbitals brings, so the crystal may be unstable against one.", "Through its 2 N and 5 Br, Y1 shares edges with 9 Y, and a corner with 1 Y. Through its 2 N and 5 Br, Y2 shares edges with 8 Y, and a corner with 1 Y.", "The strongest bonds, judged by their lengths, form layers, and the shortest contact between those is Br–Br at 3.65 Å.", "The crystal lies 9 meV per atom above another structure of this formula, one built by analogy with a form of Gd₂NBr₃, in space group P-1. That structure has a formation energy of −2.134 eV per atom and 25.9 Å³ per atom, and is listed with 24 atoms in its primitive cell. On its own mesh of k-points, that structure's gap is 3.6 eV in r²SCAN+rVV10.", "No moments survive from a start with parallel spins.", "The band gap is indirect, from the zone-boundary point k = (0.5, 0.5, 0) to the zone-boundary point k = (1, 0, 0). The least direct gap lies at a point near k = (0.67, 0, −0.08). Here k is in the reciprocal axes of the conventional cell."]}, "run_times": {"relaxation_and_ground_state": ["r²SCAN+rVV10 single point, 2 runs (12 atoms, spin-polarised): 16 s (36 k-points) and 16 s (24 k-points) on 4 vCPUs (AMD EPYC).", "r²SCAN+rVV10 relaxation, 3 runs (12 atoms): from 7 s (24 k-points, 6 steps) to 9 s (36 k-points, 7 steps) on 16 vCPUs (AMD EPYC), summing to 23 s.", "r²SCAN+rVV10 relaxation (12 atoms, 20 k-points, 2 steps): 10 s on 4 vCPUs (Intel Xeon).", "r²SCAN+rVV10 single point with band energies, 2 runs (12 atoms, 36 k-points): 6 s (bands at 60 k-points) and 6 s (bands at 32 k-points) on 16 vCPUs (AMD EPYC).", "Together these used 12 vCPU-minutes."]}}